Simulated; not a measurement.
{"series": "Selective deposition: each precursor, with no inhibitor, on two surfaces. The first is bare Ru(0001), and the second is AlN(0001), with NH₂ on three in four of the top Al atoms and NH₃ on the rest", "what_changes": "the precursor", "about": "These values are gathered from the members' own records, and the series may have further members that aren't given here. A pair of members is compared in the methods that have both. The methods disagree on it if two put it in opposite orders, each by more than any stated margin, and it's otherwise too close to tell if one is within that margin. Signs are counted likewise. A percentage is null where the mean size is within the margin. Agreement between methods doesn't show that they're right.", "quantities": [{"quantity": "log₁₀ of the precursor's uptake on the first surface over that on the second, at 250 °C", "methods_and_checks": ["Plane-wave PAW DFT, on periodic slabs. Learned potentials quenched any glass and proposed the poses and paths, and r²SCAN+rVV10 refined the lowest, so it gives the structures, bond lengths and charges. The other functionals' energies are single points on those structures, with hybrids only where the slab has a gap. A lower pose or path may exist, and only a few sorts of first reaction were searched. Rates are by transition-state theory, with the precursor at 10 Pa, and some vibrations only estimated. They can't exceed the collisions, so methods that reach that limit agree whatever their barriers. The precursor's uptake is how often an empty site gains it for at least a second. Where the bound molecule stays that long, every collision is assumed to count, less any that a calculated saddle before that state turns back. Otherwise it's the collisions times the chance of its likeliest reaction that leaves its central atom there. It has a range where a product can fall back or carry that atom off, or where the whole molecule, if it ignored its neighbours, would fill most sites but leaves within a second, as the further step that uses that state up takes a second or no time. Where r²SCAN+rVV10 has a by-product leave within that second, its calculated exit is the further step, and gives no range. A method that gives a member such a range has no value for it, so the tallies leave it out, and can overstate the agreement. An H that splits off on a metal is assumed not to return. rev-vdW-DF2 and optB88-vdW are close kin, so their agreement shows little. A star marks what is bound to the surface, and ·H a molecule or ligand that has taken up a hydrogen. This method's transition states missed our check against measurements: r²SCAN+rVV10 put 18 of 19, mostly of small molecules on silicon and metals, lower against the gas than experiments do, and was off by 0.38 eV on average (76% of their mean size, or 3.7 decades in a rate at 250 °C), and rev-vdW-DF2 by 0.30 eV (59%). A second check judged r²SCAN+rVV10's mean errors by pass marks that we fixed beforehand. Its measurements are mostly of small molecules, and its desorptions mostly of weakly bound ones, near 200 K. The 55 free-energy barriers to desorption from metals were 22% off, mostly too high, which passes, but is no better than guessing one value for all (rev-vdW-DF2 was 30% off, mostly too low, and misses). Without Au and Ag r²SCAN+rVV10's error is 32%, which would miss. The 31 on bare oxides and graphite were 18% off, which passes (rev-vdW-DF2 was 29% off, and misses). The 20 prefactors of desorption were 1.5 decades off, mostly too high, which only just passes, but is no better than guessing one value for all. The 16 free-energy barriers to a first reaction on metals were 26% off, mostly too low, which misses (rev-vdW-DF2 was 26% off, mostly too low, and misses). The 14 free-energy barriers to a layer's decomposition on metals were 51% off, mostly too high, which misses, and is no better than guessing one value for all (rev-vdW-DF2 was 50% off, and misses). The worst was four times too high, in a perfect layer that left its fragments no free site, and 3 more layers gave no value. The 10 chances that a precursor reacts at a collision were 4.2 decades off, too high in 8, which misses, and is no better than guessing one value for all (rev-vdW-DF2 was 4.0 decades off, too high in 8, and misses). About half of those references are our estimates from the dose that saturates a face, whereas the calculation is for its best site. The 12 chances that H₂ or CH₄ reacts at a collision with a metal were 1.6 decades off, too high in 12, which passes (rev-vdW-DF2 was 1.0 decades off, too high in 10, and passes). The 43 full layers' densities were 27% off, which misses. On metals the outcome was right for 42 of 43 molecules that react on heating, and 18 of 27 that leave whole, which misses. Another 5 of its slowest cases hadn't ended. No rate was checked for a precursor of Mo, Ru or Hf, on a native oxide, or for any precursor on a layer. Such calculations failed our test of whether they predict a measured selectivity. A kinetic rule, which we fixed beforehand, turned their energies into a call of growth on one surface, on the other, or with no selectivity. It was right for 22 of 50 published cases (44%), where always saying “no selectivity” is right for 25. Of the 25 selective cases it got 6 and had 3 backwards, and it called 9 of the other 25 selective. Where all the functionals agreed it was right for 19 of 38. On 24 further cases it got 11, as does that same guess. This tests the slabs, the energies and that rule together, and says nothing of any one energy's accuracy. The simpler comparisons of rates that are given here weren't tested themselves, and neither they nor the methods' agreement should be read as a forecast of whether or where a film grows. Each surface is one small, ideal patch, which is taken to stay as it is. A rate is that of the most reactive site that was found, however scarce, so a face with few such sites can seem as reactive as one with many. Steps, grain boundaries, dirt, later reactions, the precursor's decomposition in the gas and the growth of nuclei are left out, so a ratio of first steps' rates isn't a film's selectivity."], "members": [{"member": "Ru(C₆H₆)(chd) [(benzene)(1,3-cyclohexadiene)ruthenium]", "note": "By r²SCAN+rVV10, on Ru(0001) the precursor binds by 4.0 eV and stays, and is assumed to be taken up at every collision, which is an upper limit, as any barrier on its way in is left out. On Ru(0001) its bound state already has a bond far longer than in the gas, and so is partly reacted. On AlN the precursor is taken up by reacting (Ru(C₆H₆)(chd) → Ru(C₆H₆)* + chd), at under 10^-10 s⁻¹. On AlN that reaction may have an easier way than the one that is given, so the rate may be too low. Its calculated uptake is at least tenfold faster on Ru(0001) by all 3 methods. Its binding on Ru(0001) has these doubts. The bound molecule comes within 2.1 Å of its periodic image, so its energy includes that contact. The bound molecule has a bond far longer than in the gas (Ru–C, by 113%), so it's only loosely called whole. Its binding, and the barriers that count from it, are those of a molecule that has already opened or partly come apart. Its binding on AlN has these doubts. Its reaction on AlN has these doubts. The total spin changes on its way, and that crossing wasn't calculated. ", "r²SCAN+rVV10": 23.0, "optB88-vdW": 21.6}, {"member": "Ru(EtCp)(NC₄H₄) [(ethylcyclopentadienyl)(pyrrolyl)ruthenium]", "note": "By r²SCAN+rVV10, on Ru(0001) the precursor binds by 4.4 eV and stays, and is assumed to be taken up at every collision, which is an upper limit, as any barrier on its way in is left out. On Ru(0001) its bound state already has a bond far longer than in the gas, and so is partly reacted. On AlN the precursor is taken up by reacting (N–H* + Ru(EtCp)(NC₄H₄) → N–Ru(EtCp)* + pyrrole), at under 10^-10 s⁻¹. On AlN part of that reaction's way has no calculated top, so the rate may be too high. Its calculated uptake is at least tenfold faster on Ru(0001) by all 3 methods. Its binding on Ru(0001) has these doubts. The bound molecule comes within 2.4 Å of its periodic image, so its energy includes that contact. The bound molecule has a bond far longer than in the gas (Ru–C, by 99%), so it's only loosely called whole. Its binding, and the barriers that count from it, are those of a molecule that has already opened or partly come apart. Its reaction on AlN has these doubts. ", "r²SCAN+rVV10": 18.6, "rev-vdW-DF2": 19.0, "optB88-vdW": 15.7}, {"member": "Ru(EtCp)(dmpd) [(2,4-dimethylpentadienyl)(ethylcyclopentadienyl)ruthenium]", "note": "By r²SCAN+rVV10, on Ru(0001) the precursor binds by 3.2 eV and stays, and is assumed to be taken up at every collision, which is an upper limit, as any barrier on its way in is left out. On Ru(0001) its bound state already has a bond far longer than in the gas, and so is partly reacted. On AlN the precursor is taken up by reacting (N–H* + Ru(EtCp)(dmpd) → N–Ru(EtCp)* + Hdmpd), at under 10^-10 s⁻¹. On AlN part of that reaction's way has no calculated top, so the rate may be too high. Its calculated uptake is at least tenfold faster on Ru(0001) by all 3 methods. Its binding on Ru(0001) has these doubts. The bound molecule comes within 2.5 Å of its periodic image, so its energy includes that contact. The bound molecule has a bond far longer than in the gas (Ru–C, by 100%), so it's only loosely called whole. Its binding, and the barriers that count from it, are those of a molecule that has already opened or partly come apart. Its binding on AlN has these doubts. The bound molecule comes within 2.6 Å of its periodic image, so its energy includes that contact. Its reaction on AlN has these doubts. A stretch of its way has no located saddle, and a higher one may lie there. On its path the molecule comes near its periodic image, so the values include that contact.", "r²SCAN+rVV10": 24.7, "rev-vdW-DF2": 24.9, "optB88-vdW": 21.2}, {"member": "Ru(EtCp)₂ [bis(ethylcyclopentadienyl)ruthenium]", "note": "By r²SCAN+rVV10, on Ru(0001) the precursor binds by 3.2 eV and stays, and is assumed to be taken up at every collision, which is an upper limit, as any barrier on its way in is left out. On Ru(0001) its bound state already has a bond far longer than in the gas, and so is partly reacted. On AlN the precursor is taken up by reacting (N–H* + Ru(EtCp)₂ → N–Ru(EtCp)* + EtCpH), at under 10^-10 s⁻¹. On AlN that reaction may have an easier way than the one that is given, so the rate may be too low. Its calculated uptake is at least tenfold faster on Ru(0001) by all 3 methods. Its binding on Ru(0001) has these doubts. The bound molecule comes within 2.3 Å of its periodic image, so its energy includes that contact. The bound molecule has a bond far longer than in the gas (Ru–C, by 114%), so it's only loosely called whole. Its binding, and the barriers that count from it, are those of a molecule that has already opened or partly come apart. Its binding on AlN has these doubts. The bound molecule comes within 2.6 Å of its periodic image, so its energy includes that contact. Its reaction on AlN has these doubts. Another proposed path, which might be lower, came to nothing in DFT.", "r²SCAN+rVV10": 30.5, "rev-vdW-DF2": 30.8, "optB88-vdW": 27.1}, {"member": "Ru(acac)₂(CO)₂ [bis(acetylacetonato)dicarbonylruthenium]", "note": "By r²SCAN+rVV10, on Ru(0001) the precursor binds by 4.3 eV and stays, and is assumed to be taken up at every collision, which is an upper limit, as any barrier on its way in is left out. On Ru(0001) its bound state already has a bond far longer than in the gas, and so is partly reacted. On AlN the precursor is taken up by reacting (N–H* + Ru(acac)₂(CO)₂ → N–Ru(acac)(CO)₂* + Hacac), at about 10^-7 s⁻¹. On AlN part of that reaction's way has no calculated top, so the rate may be too high. Its calculated uptake is at least tenfold faster on Ru(0001) by all 3 methods. Its binding on Ru(0001) has these doubts. The bound molecule has a bond far longer than in the gas (Ru–O, by 116%), so it's only loosely called whole. Its binding, and the barriers that count from it, are those of a molecule that has already opened or partly come apart. Its binding on AlN has these doubts. The bound molecule comes within 2.8 Å of its periodic image, so its energy includes that contact. D3's coefficients for Ru switch near these structures, by a step of about 0.10 eV for each such atom, so HSE06-D3(BJ)'s values are less sure. Its reaction on AlN has these doubts. On its path the molecule comes near its periodic image, so the values include that contact.", "r²SCAN+rVV10": 11.4, "rev-vdW-DF2": 12.9, "optB88-vdW": 9.9}, {"member": "Ru(acac)₃ [tris(acetylacetonato)ruthenium]", "note": "By r²SCAN+rVV10, on Ru(0001) the precursor binds by 4.9 eV and stays, and is assumed to be taken up at every collision, which is an upper limit, as any barrier on its way in is left out. On Ru(0001) its bound state already has a bond far longer than in the gas, and so is partly reacted. On AlN the precursor is taken up by reacting (N–H* + Ru(acac)₃ → N–Ru(acac)₂* + Hacac), at about 10^-9 s⁻¹. On AlN part of that reaction's way has no calculated top, so the rate may be too high. Its calculated uptake is at least tenfold faster on Ru(0001) by all 3 methods. Its binding on Ru(0001) has these doubts. The bound molecule comes within 2.9 Å of its periodic image, so its energy includes that contact. The bound molecule has a bond far longer than in the gas (Ru–O, by 118%), so it's only loosely called whole. Its binding, and the barriers that count from it, are those of a molecule that has already opened or partly come apart. Its binding on AlN has these doubts. The bound molecule comes within 2.7 Å of its periodic image, so its energy includes that contact. Its reaction on AlN has these doubts. On its path the molecule comes near its periodic image, so the values include that contact.", "r²SCAN+rVV10": 12.7, "rev-vdW-DF2": 14.2, "optB88-vdW": 9.1}, {"member": "Ru(dmbd)(CO)₃ [tricarbonyl(2,3-dimethylbutadiene)ruthenium]", "note": "By r²SCAN+rVV10, on Ru(0001) the precursor binds by 4.1 eV and stays, and is assumed to be taken up at every collision, which is an upper limit, as any barrier on its way in is left out. On AlN the precursor is taken up by reacting (Ru(dmbd)(CO)₃ → Ru(dmbd)(CO)₂* + CO), at under 10^-10 s⁻¹. On AlN that reaction may have an easier way than the one that is given, so the rate may be too low. Its calculated uptake is at least tenfold faster on Ru(0001) by all 3 methods. Its reaction on AlN has these doubts. Another proposed path, which might be lower, came to nothing in DFT. Its saddle is very loose, or another motion's.", "r²SCAN+rVV10": 16.4, "rev-vdW-DF2": 17.0, "optB88-vdW": 13.8}, {"member": "Ru(dmpd)₂ [bis(2,4-dimethylpentadienyl)ruthenium]", "note": "By r²SCAN+rVV10, on Ru(0001) the precursor binds by 3.7 eV and stays, and is assumed to be taken up at every collision, which is an upper limit, as any barrier on its way in is left out. On Ru(0001) its bound state already has a bond far longer than in the gas, and so is partly reacted. On AlN the precursor is taken up by reacting (N–H* + Ru(dmpd)₂ → N–Ru(dmpd)* + Hdmpd), at under 10^-10 s⁻¹. On AlN part of that reaction's way has no calculated top, so the rate may be too high. On AlN that reaction may have an easier way than the one that is given, so the rate may be too low. Its calculated uptake is at least tenfold faster on Ru(0001) by all 3 methods. Its binding on Ru(0001) has these doubts. The bound molecule comes within 2.5 Å of its periodic image, so its energy includes that contact. The bound molecule has a bond far longer than in the gas (Ru–C, by 91%), so it's only loosely called whole. Its binding, and the barriers that count from it, are those of a molecule that has already opened or partly come apart. Its reaction on AlN has these doubts. Another proposed path, which might be lower, came to nothing in DFT. Its rate, and any one energy for its whole equation, let the by-product leave as the product takes its settled form, which has more bonds to the face. No barrier to that was searched for, so the rate is an upper limit.", "r²SCAN+rVV10": 24.6, "rev-vdW-DF2": 24.8, "optB88-vdW": 21.2}, {"member": "Ru(tmm)(CO)₃ [tricarbonyl(trimethylenemethane)ruthenium]", "note": "By r²SCAN+rVV10, on Ru(0001) the precursor binds by 4.2 eV and stays, and is assumed to be taken up at every collision, which is an upper limit, as any barrier on its way in is left out. On Ru(0001) its bound state already has a bond far longer than in the gas, and so is partly reacted. On AlN the precursor is taken up by reacting (Ru(tmm)(CO)₃ → Ru(tmm)(CO)₂* + CO), at under 10^-10 s⁻¹. On AlN that reaction may have an easier way than the one that is given, so the rate may be too low. Its calculated uptake is at least tenfold faster on Ru(0001) by all 3 methods. Its binding on Ru(0001) has these doubts. The bound molecule has a bond far longer than in the gas (Ru–C, by 61%), so it's only loosely called whole. Its binding, and the barriers that count from it, are those of a molecule that has already opened or partly come apart. Its reaction on AlN has these doubts. Its saddle is very loose, or another motion's.", "r²SCAN+rVV10": 16.8, "rev-vdW-DF2": 17.3, "optB88-vdW": 14.4}, {"member": "RuCpEt(CO)₂ [dicarbonyl(cyclopentadienyl)(ethyl)ruthenium]", "note": "By r²SCAN+rVV10, on Ru(0001) the precursor binds by 3.2 eV and stays, and is assumed to be taken up at every collision, which is an upper limit, as any barrier on its way in is left out. On AlN the precursor is taken up by reacting (RuCpEt(CO)₂ → Ru(C₅H₅)Et(CO)* + CO), at under 10^-10 s⁻¹. On AlN that reaction may have an easier way than the one that is given, so the rate may be too low. Its calculated uptake is at least tenfold faster on Ru(0001) by all 3 methods. Its reaction on AlN has these doubts. Another proposed path, which might be lower, came to nothing in DFT.", "r²SCAN+rVV10": 19.8, "rev-vdW-DF2": 20.7, "optB88-vdW": 17.5}, {"member": "RuO₄ [ruthenium tetroxide]", "note": "By r²SCAN+rVV10, on Ru(0001) the precursor binds by 4.8 eV and stays, and is assumed to be taken up at every collision, which is an upper limit, as any barrier on its way in is left out. On AlN the precursor is taken up by reacting (N–H* + RuO₄ → N–RuO₃(OH)*), at under 10^-10 s⁻¹. Its calculated uptake is at least tenfold faster on Ru(0001) by all 3 methods. Its binding on Ru(0001) has these doubts. The search for poses also met a reacted state (RuO₄ → RuO₂* + O* + O*) at about -6.7 eV in r²SCAN+rVV10, below the bound molecule and every product on the surface that is given. No path to it is given, so the molecule may be held more firmly than these values and rates suggest. One of its paths starts from a minimum at about -5.3 eV in r²SCAN+rVV10, which lies below the bound molecule but wasn't counted as whole. A molecule that settles there is held more firmly, and may face higher barriers, than is given."}]}, {"quantity": "the precursor's binding energy on the first clean surface less that on the second, in eV, which is negative where the first binds it more strongly"}]}